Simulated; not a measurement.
{"fragment": "Cl", "formula": "Cl", "covered_by": "Si*, 16 in the cell, or 15.9 a nm²", "face": "Rh(111)", "about": "Part of a network of reactions for the thermal atomic layer deposition of Rh on itself. The slab was cut from the crystal at rev-vdW-DF2's lattice (a = 3.811 Å), and is 6.6 Å thick, with its lowest 50% of atoms held. In rev-vdW-DF2's tests of this slab with Cl, CO and an adatom, a finer k-mesh than the energies' moved an energy of adsorption by up to 0.01 eV (0.6%), a wider cell (where the site was the same) by 0.04 eV (2.1%), and more held layers by 0.06 eV (3.0%), where the percentages are of those energies' mean size. The clean slab has no moment in rev-vdW-DF2, but r²SCAN+rVV10 has a magnetic state that is 3 meV an atom lower, which isn't used.", "method": "Plane-wave PAW DFT in our DFT code. rev-vdW-DF2 made the structures and vibrations, from starts that learned potentials proposed, and r²SCAN+rVV10, optB88-vdW and RPBE are single points on those structures. optB88-vdW is close kin to rev-vdW-DF2, so their agreement shows little. RPBE has no dispersion, so it binds large fragments too weakly, to the slab and to each other. A star marks what is adsorbed. Energies are electronic, with no zero-point energy unless they say so. PET-MAD ran with D3 dispersion. The slab is Rh64, with its lowest 32 atoms held, in a cell of 1.01 nm² by 25 Å, with a dipole correction. Its k-mesh is 2×2 shifted for structures and 3×3 shifted for energies, which are extrapolated from a Gaussian smearing of 0.2 eV. Each energy had a search for lower electronic states. rev-vdW-DF2's also tested for a magnet, and the other methods have spin only where it found one. In a bond or a structure the slab's atoms are marked (s) and the layer's (l), and z is from the slab's highest atom under the layer alone. Atoms count as bonded within 1.22 times the sum of their covalent radii plus 0.1 Å, and hollows of different stacking aren't told apart. Wavenumbers are with the slab held still, so by the reduced mass the stretch of a bond to one of its atoms is too low, by up to about half where that atom is much the lighter. The layer is held still too, so the stretch of a heavy atom's bond to one of its light atoms can be several times too low. The layer serves as the surface. Its atoms stay near their places in the lowest arrangement found in which all touch the slab, and none of the slab's moves by over about 1.8 Å. Each energy is taken against that layer alone. Whatever the equation names is added to the whole layer. Whether such a layer would form, or last at a process's temperature, isn't tested here.", "the_layer_alone_in_rev-vdW-DF2": {"copies_by_their_bonds": {"Si to 3 Rh": 16}, "contacts_of_bonding_length_between_copies": {"Si–Si": 48}}, "known_errors": ["Against 9 binding energies of H, O and small molecules on Ru, Rh and Ir, derived from measurements, the mean absolute error was 0.33 eV (29% of the mean size) in rev-vdW-DF2, 0.49 (43%) in r²SCAN+rVV10, 0.33 (29%) in optB88-vdW and 0.29 (25%) in RPBE. In rev-vdW-DF2, all of them were too strong. RPBE's error is mostly that of NH₃ and two alkanes, which it binds too weakly or not at all. In rev-vdW-DF2, 7 differences between them of over 0.2 eV (0.61 on average) were 25% off, and 100% had the right sign. So rev-vdW-DF2 missed our pass mark (0.2 eV and 25%, with differences under 50% off and 85% right in sign). Trends between faces are barely tested. No measured case had a halogen, a precursor or a large ligand, or was on Mo or a compound.", "That check is of clean faces. Among spectators only two values were checked, water's binding among O on Ru and CO's barrier to burning among O on Rh (with 0.44 of a layer, against the measured 0.5), and the mean absolute error was 0.18 eV (20% of the mean size) in rev-vdW-DF2, 0.33 (37%) in r²SCAN+rVV10, 0.18 (21%) in optB88-vdW and 0.27 (30%) in RPBE. These are too few for a pass.", "A lower arrangement may exist. A fragment that is no step's reactant has seldom had such a start.", "Of 161 random states and tops on covered faces, a search twice as long from another seed found one lower by over 0.1 eV for 29 (18%), by 1.12 eV at most, and only a higher one for 25. It found one for 1 of the 2 that had none.", "In 14 random cases with no spin in the narrower cells, VASP's r²SCAN+rVV10 gave the saddles' heights over their two ends within 0.008 eV of this program's on average (1.0% of their mean size), and 0.04 eV at worst."], "search": "The learned potential PET-MAD relaxed 32 starts. Another learned potential relaxed the lowest again, with more starts. DFT relaxed 1 of the proposed structures.", "reaction": "Cl(g) → Cl*", "its_energy_eV": {"covered": {"rev-vdW-DF2": -2.83, "r²SCAN+rVV10": -2.94, "optB88-vdW": -2.79, "RPBE": -2.35, "range": "0.59 eV, 22% of their mean size (0.15 eV without RPBE)", "signs": "agree"}, "clean": {"rev-vdW-DF2": -3.6, "r²SCAN+rVV10": -3.81, "optB88-vdW": -3.52, "RPBE": -2.95}}, "rise_from_the_clean_face_eV": {"rev-vdW-DF2": 0.77, "r²SCAN+rVV10": 0.87, "optB88-vdW": 0.72, "RPBE": 0.6, "range": "0.27 eV, 36% of their mean size (0.15 eV without RPBE)", "signs": "agree"}, "in_rev-vdW-DF2": {"bonded": "Cl to 1 Si", "bonded_on_the_clean_face": "Cl to 3 Rh", "bonds_to_the_slab_Å": {"Cl1–Si(l)": [2.12]}, "bader_charge_e": -0.71, "work_function_eV": {"the_layer_alone": 5.14, "with_it": 5.15}, "structure_Å": "Cl1 0.00 0.00 3.98; Si(l) -0.29 -0.09 1.89"}, "run_times": ["a search for a fragment's layers with the learned potential PET-MAD (84 atoms): 1,274 s on 16 vCPUs (AMD EPYC).", "anneals by molecular dynamics, and relaxations with a learned potential, and not DFT (80 atoms): 94 s on one shared H100.", "relaxations with a learned potential, and not DFT, 2 runs (80 to 81 atoms): 3 to 5 s each on one shared H100.", "rev-vdW-DF2 relaxation of a slab in our DFT code, 5 runs (80 to 81 atoms): 31 to 200 s each on 16 vCPUs (AMD EPYC, Intel Xeon).", "rev-vdW-DF2 single point on a slab in our DFT code, with a search for lower electronic states, 4 runs (80 to 81 atoms): 25 to 780 s each on 16 vCPUs (AMD EPYC, Intel Xeon).", "a search for a fragment's poses with the learned potential PET-MAD (81 atoms): 119 s on 16 vCPUs (Intel Xeon).", "r²SCAN+rVV10 single point on a slab in our DFT code, with a search for lower electronic states, 2 runs (80 to 81 atoms): 162 to 362 s each on 16 vCPUs (AMD EPYC, Intel Xeon).", "optB88-vdW single point on a slab in our DFT code, with a search for lower electronic states, 2 runs (80 to 81 atoms): 48 to 74 s each on 16 vCPUs (AMD EPYC, Intel Xeon).", "RPBE single point on a slab in our DFT code, with a search for lower electronic states, 2 runs (80 to 81 atoms): 55 to 63 s each on 16 vCPUs (AMD EPYC, Intel Xeon).", "rev-vdW-DF2 force constants of an adsorbate by finite differences in our DFT code (81 atoms): 103 s on 16 vCPUs (AMD EPYC)."]}